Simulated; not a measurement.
{"formula": "FeO", "space_group": "P2_1/m", "property": "relaxed structure and ground state", "method": {"name": "revPBE", "program": "dft", "in_general": "The crystal is relaxed with density functional theory in a plane-wave PAW code, using revPBE, a GGA functional, with spin. DFT starts from a learned potential's guess (PET-MAD or PET-OMat) where that lies near the starting structure, and from the starting structure too where the guess goes far. A few collinear magnetic orders are tried wherever a moment survives, and the relaxation keeps the starting symmetry unless such an order lowers it. All this is at 0 K, for perfectly ordered crystals, without zero-point energy, spin–orbit coupling, a Hubbard U or long-range dispersion forces.", "caveats": ["The ground state's runs didn't search the filling of the open d or f shell, so a state of lower energy, perhaps with a gap, may have been missed.", "Real wüstite lacks some of its Fe. This is ideal FeO, starting from the slightly rhombohedral cell that was measured at 10 K."]}, "caution": "Some of these results are doubtful; see the notes after them.", "values": {"volume_Å3_per_atom": 10.04, "density_g_per_cm3": 5.94, "formation_energy_eV_per_atom": -0.777, "band_gap_eV": 0.0, "magnetic_order": "antiferromagnetic", "net_spin_moment_μB_per_formula_unit": 0.0, "largest_atomic_spin_moment_μB": 3.37}, "structure": {"cell": {"a": 3.052, "b": 2.98, "c": 4.436, "beta": 95.63}, "sites": [["Fe", "2e", 0.2029, 0.25, 0.2139], ["O", "2e", 0.2814, 0.25, 0.7269]], "relaxed_in": "revPBE", "starting_structure": "a measured one from the Crystallography Open Database", "before_relaxation": {"space_group": "R-3m", "cell": {"a": 3.037, "c": 7.553}, "sites": [["Fe", "3a", 0, 0, 0], ["O", "3b", 0, 0, 0.5]]}}, "measured": ["Measured at 10 K, in space group R-3m: a = 3.037 Å and c = 7.553 Å (Fjellvåg et al., American Mineralogist 87, 347, 2002; COD 9002669). The relaxed volume is 0.2% smaller. The relaxed crystal is less symmetric than the measured one: its cell's shape differs by strains of up to 5.4%, and its atoms are displaced by up to 0.20 Å. The measured crystal has half as many atoms in its primitive cell."], "notes_on_the_results": {"notes": ["Relaxed FeO: space group P2_1/m, 4 atoms in the primitive cell, 10.04 Å³ per atom, 5.94 g/cm³", "The crystal began in space group R-3m with 2 atoms in the primitive cell, and lost some of that symmetry.", "Neighbours: Fe has 6 O at 2.13 to 2.27 Å and 2 Fe at 2.63 Å [FeO₆ octahedron, angles 83 to 105°]. O has 6 Fe at 2.13 to 2.27 Å.", "Formation energy: −0.777 eV per atom, from ferromagnetic bcc Fe (space group Im-3m) and O₂ molecules.", "Magnetism: undecided, since the states that were compared may fill their orbitals differently. The results here are for the one that ends lowest, which is antiferromagnetic, with no net moment. Spins are parallel out to 3.13 Å, and opposed in all of the Fe–Fe pairs at 3.29 Å and in all at 3.32 Å. The spins form (001) layers 1.9 to 2.5 Å apart, two up and two down. The pairs that O bridges at over 140° are Fe–O–Fe at 4.27 Å (166°), all parallel; and Fe–O–Fe at 4.44 Å (168°), all opposed. The moments within atomic spheres, whose radii are about 0.4 of each atom's shortest bond and so grow with it, are Fe ±3.37, O ±0.23 μB.", "This is the lowest state found from 13 collinear starts. On one structure from earlier in the search, far from the final one, rougher runs with fewer k-points give the states these energies in meV per Fe, by the share of Fe–Fe pairs that are opposed: none at 2.97 Å, all at 3.14 Å and all at 4.32 Å, −26; none at 2.97 Å, half at 3.14 Å and half at 4.32 Å, −26; parallel, 0; this order (1/3 at 2.97 Å, 1/3 at 3.14 Å and 1/3 at 4.32 Å), +30. With each relaxed and with the full k-points, this state lies 41 meV per Fe below parallel spins. The order that is lowest in the list ends 44 meV per Fe above this one. The list leaves out further states, from +55 up.", "This order ends lower than in the list, after a relaxation that strains the crystal by up to 3.2% and shifts atoms by up to 0.21 Å.", "This order drops a symmetry axis through the Fe ions, whose partly filled d level can then take a filling of its orbitals that parallel spins may have missed. So its difference from parallel spins may not be a coupling of the spins and isn't counted as one, and the order is in doubt.", "Parallel spins gain 27 meV per Fe by a distortion that changes the crystal's symmetry, to which an opposed order led, and the comparison allows for that.", "Band gap (revPBE): none, so it is a metal. The density of states at the Fermi level, averaged over about 0.1 eV, is 0.57 per eV per atom."], "on_the_method": {"caveats": ["This order drops a symmetry axis through the Fe ions, whose partly filled d level can then take a filling of its orbitals that parallel spins may have missed. So its difference from parallel spins may not be a coupling of the spins and isn't counted as one, and the order is in doubt."]}}, "run_times": {"this_calculation": ["revPBE single point, 17 runs: from 1 s (2 atoms, 10×10×10 k-mesh, spin-polarised, light settings) to 14 s (8 atoms, 256 k-points, spin-polarised, light settings) on 4 vCPUs, summing to 71 s.", "revPBE single point, 4 runs (8 atoms, 3,456 k-points, spin-polarised): 9 s to 2.1 min each on 16 vCPUs (Intel Xeon), summing to 3.8 min.", "revPBE relaxation, 8 runs (spin-polarised): from 17 s (4 atoms, 1,323 k-points, 4 steps) to 99 s (2 atoms, 16×16×16 k-mesh, 7 steps) on 4 vCPUs, summing to 5.5 min.", "revPBE relaxation, 7 runs (spin-polarised): from 24 s (8 atoms, 675 k-points, 6 steps) to 3.0 min (8 atoms, 432 k-points, 22 steps) on 16 vCPUs, summing to 9.2 min.", "revPBE single point with band energies (8 atoms, 3,456 k-points, bands at 716 k-points, spin-polarised): 41 s on 16 vCPUs (Intel Xeon).", "Together these used 4.1 vCPU-hours."]}}